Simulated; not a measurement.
{"formula": "La5Sn2Bi", "space_group": "I4/mcm", "property": "a calculation that gave no result", "of": {"calculation": "magnetocrystalline anisotropy", "settings": {"functional": "r2SCAN", "self-consistent": false}}, "method": {"name": "magnetocrystalline anisotropy, for the crystal as relaxed in r²SCAN", "program": "dft"}, "notes": ["The remaining notes are on the crystal's structure and ground state.", "r²SCAN can give a metal moments that are too large, or that the real one lacks, and can choose the wrong order."], "structure": {"cell": {"a": 8.633, "c": 14.689}, "sites": [["La", "4c", 0, 0, 0], ["La", "16l", 0.1592, 0.6592, 0.1472], ["Sn", "8h", 0.3597, 0.8597, 0], ["Bi", "4a", 0, 0, 0.25]], "relaxed_in": "r²SCAN", "starting_structure": "a calculated one from the Alexandria database"}, "ground_state": {"method": "r²SCAN", "program": "dft", "energy_above_hull_meV_per_atom": 24, "magnetic_order": "ferromagnetic"}, "notes_on_the_results": {"notes": ["The anisotropy is not settled, since the spins' response to spin–orbit coupling could not be solved."]}, "run_times": {"this_calculation": ["r²SCAN single point with force-theorem magnetic anisotropy, stopped by an error (16 atoms, 75 k-points, spin-polarised): 46 s on 16 vCPUs (AMD EPYC)."]}}